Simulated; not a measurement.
{"formula": "RhSi3P2", "space_group": "P1", "property": "effective masses", "method": {"name": "r²SCAN without spin–orbit coupling or phonons, as the bare bands' conductivity masses, averaged over each edge's carriers at 300 K", "program": "The DFT code and BoltzTraP2 26.3.1", "known_error": "We have no test on the edges of a gap that may lie between d levels, whose masses depend strongly on the functional."}, "notes": ["A carrier's mass is the harmonic mean over directions.", "The distance to the next band is the least at one k-point, among the states within 0.1 eV of the edge.", "Coordinates of k are in the reciprocal axes of the conventional cell."], "structure": {"cell": {"a": 5.125, "b": 5.528, "c": 7.534, "alpha": 95.21, "beta": 93.19, "gamma": 109.65}, "sites": [["Rh", "1a", 0, 0, 0], ["Rh", "1a", 0.1243, 0.2476, 0.3936], ["Si", "1a", 0.1931, 0.7245, 0.8249], ["Si", "1a", 0.3357, 0.997, 0.2256], ["Si", "1a", 0.4802, 0.2779, 0.6365], ["Si", "1a", 0.6973, 0.6106, 0.083], ["Si", "1a", 0.778, 0.2464, 0.1697], ["Si", "1a", 0.8144, 0.8725, 0.4949], ["P", "1a", 0.3173, 0.3875, 0.8951], ["P", "1a", 0.4303, 0.6513, 0.3089], ["P", "1a", 0.6288, 0.9687, 0.7512], ["P", "1a", 0.9189, 0.523, 0.5692]], "relaxed_in": "r²SCAN", "starting_structure": "a calculated one from the Alexandria database"}, "values": {"electron_mass_mₑ": 0.35, "electron_masses_by_direction_mₑ": {"at 7° from [101]": 0.15, "at 25° from [1−1−1]": 0.91, "at 10° from the normal to the ac plane": 1.3}, "electron_density_of_states_mass_mₑ": 0.54, "effective_density_of_conduction_states_at_300_K_per_cm3": 9.9e+18, "conduction_bottom_at": "Γ", "distance_to_the_next_conduction_band_eV": 0.71, "hole_mass_mₑ": 0.56, "hole_masses_by_direction_mₑ": {"at 25° from the normal to the bc plane": 0.41, "at 6° from [10−1]": 0.58, "at 6° from b": 0.82}, "hole_density_of_states_mass_mₑ": 0.9, "effective_density_of_valence_states_at_300_K_per_cm3": 2.1e+19, "valence_top_at": "near k = (0.35, −0.64, 0.24)", "distance_to_the_next_valence_band_eV": 0.59}, "ground_state": {"method": "r²SCAN", "program": "dft", "energy_above_hull_meV_per_atom": 75, "magnetic_order": "none"}, "notes_on_the_results": {"notes": ["The remaining notes are on the crystal's structure and ground state.", "At its size, the gap in r²SCAN is typically 20 to 40% too narrow, by our tests, and can be under half the real one."]}, "run_times": {"this_property": ["r²SCAN single point with band energies, 5 runs (12 atoms, 120 k-points): from 16 s (bands at 141 k-points) to 25 s (bands at 288 k-points) on 16 vCPUs (AMD EPYC), summing to 95 s.", "r²SCAN single point with band energies (12 atoms, 120 k-points, bands at 1 k-point): 24 s on 4 vCPUs (AMD EPYC).", "BoltzTraP2, band interpolation and Boltzmann transport (12 atoms, 2 bands, 641 irreducible k-points): 12 s on 4 vCPUs (AMD EPYC).", "Together these used 28 vCPU-minutes."]}}